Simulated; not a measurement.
{"capacitor": "A film of polar (Pca2₁) HfO₂ (111), 6 cation planes thick, at the polar bulk's lattice, between Au(111) electrodes", "model": "It's a periodic stack at 0 K, which starts as one domain with abrupt, coherent interfaces, though the search may move their outermost anions. One slab of the electrode joins the film's top to the next image's bottom, which shorts the capacitor. The cell's area is 44.9 Å², each plane has 4 of the film's cations, and the electrodes are strained onto it. Unless a change is named, the film starts stoichiometric, with each face ending in a whole plane of O, one for each outermost cation. Its polar axis is at about 55° to its normal. Polarisation is counted from the cubic fluorite's, with every O kept between its two planes of cations.", "method": "Plane-wave PAW DFT in VASP 6.6.1 at 520 eV, with 4 irreducible k-points, Gaussian smearing of 0.15 eV and no spin. For each face the learned potential PET-MAD proposed structures, from a basin-hopping search of the registry and the outermost atoms' places, at one orientation of the electrode. Where it found several low ones, they were ranked by three DFT steps each, in a film of 4 cation planes whose middle was held as in the bulk. The whole stack's atoms and its third cell vector were then relaxed in r²SCAN+rVV10, with PET-MAD proposing the steps. Every other method is a single point on that structure. A barrier is the distance from the Fermi level to the film's band edge, extrapolated to its outermost cations along the straight line of the electrostatic potential at its middle's atoms, whose slope is the field. In a polar (001) fluorite that line is fitted with a tail from each face, which falls to 31% a plane, so its field is the one that the middle would have without the faces' distortions. r²SCAN+rVV10's edges are those of a crystal that repeats the film's middle, on a Γ-centred mesh and without spin–orbit coupling. Each other method's edges are those, moved by its difference from r²SCAN+rVV10 in the bulk. r²SCAN+rVV10, PBEsol, LDA and RPBE, whose gaps are too small, are each self-consistent in the whole stack, as is TASK, whose gap is wider. The values with HSE06's edges keep r²SCAN+rVV10's potential and Fermi level in the stack. The polarisation is the Berry phase of the crystal that repeats the middle, and the displacement field adds the electrons' response to the film's field, by PBEsol's optical permittivity. A layer's offset is null where it lacks a fifth or more of the bulk's anions. A contact is a pair within 1.2 times the sum of its covalent radii, and isn't a bond where anions lie between two metals.", "known_errors": "These ideal interfaces miss our marks against measured ones, which are rough, oxidised and full of defects. Our 52 barriers with HSE06's edges are a mean of 0.6 eV (28%) off, counting three that we couldn't calculate as wholly wrong, and their changes between electrodes 0.47 eV (94%), with 71% of signs right. In GaN the Fermi level always came out too near the valence band, by up to 1.2 eV. In our own tests, HSE06 in the whole stack differed from its edges alone by a mean of 0.15 eV, and by up to 0.7 (25%). An electrode twice as thick moved two stacks' barriers by up to 0.07 eV (3%), and Quantum ESPRESSO matched VASP's PBEsol barriers to a mean of 0.01 eV (under 1%). The barriers' changes on switching also miss our mark. Eight are a mean of 0.7 eV (130%) from measured ones, which is worse than guessing no change. SrRuO₃'s screening length on BaTiO₃ is 2.1 and 3.4 times two measured ones. An electrode twice as thick moved two stacks' changes by 0.05 eV (14 and 10%). Faces of nearly the same energy can have very different barriers, and the search can miss a lower one. Between HfO₂, Hf₀.₅Zr₀.₅O₂ and ZrO₂ on one electrode, beyond the usual shift between those films, 30% of the barriers differed by over 0.25 eV (14% of their mean), and the worst by 2.5 eV, which can reverse the change on switching. So such a difference may come from the face that was found, and not from the film or electrode.", "numerical_checks": "The relaxation took 19 DFT points, and left a largest force of 0.026 eV/Å. A single point with spin ended with no moment over 0.05 µB. A finer k-mesh moves PBEsol's barriers by up to 0.004 eV (0.1% of its gap), and the voltage across the film from -0.510 to -0.513 V (by 1%).", "doubts": ["The electrode is strained by up to 7.7%.", "Some of these results are doubtful; see the notes after them."], "the_film's_bulk": {"lattice": "stress-free", "atoms_in_its_cell": 12, "that_cell's_r²SCAN+rVV10_edges_A": [5.221, 5.012, 5.035], "angles_deg": [90.0, 90.0, 90.0], "gaps_eV": {"r²SCAN+rVV10": 4.95, "PBEsol": 4.36, "LDA": 4.28, "RPBE": 4.54, "TASK": 5.82, "HSE06": 6.12}, "the_polar_phase's_r²SCAN+rVV10_polarisation_across_the_film_uC_per_cm2": 32.0, "its_PBEsol_optical_permittivity": 5.09}, "the_electrodes": {"crystal": "fcc Au", "face": "Au(111)", "r²SCAN+rVV10_bulk_a_b_c_A": [4.112, 4.112, 4.112], "principal_strains_to_fit_the_film_percent": [-5.2, -7.7], "atomic_planes": 5, "atoms_in_its_first_plane": {"Au": 7}}, "on_switching": {"about": "The downward state is the upward one inverted. Each polarity has its own lowest interfaces, so these include any change in their bonding or registry, which a real electrode may not follow. The effective screening length is ε₀ times the barrier's change over the displacement field's, and is negative where that bonding outweighs the imperfect screening.", "either_electrode": {"electron_barrier_with_the_polarisation_pointing_away_less_towards_it_eV": {"r²SCAN+rVV10": 0.55, "PBEsol": 0.51, "LDA": 0.51, "RPBE": 0.52, "TASK": 0.67, "the_methods_agree_in_sign": "yes", "PBEsol_on_a_finer_k-mesh": 0.51}, "r²SCAN+rVV10_effective_screening_length_A": 0.098}}, "polarised_upwards": {"outcome": "It stays polar, with 84% of the bulk's polarisation across its middle.", "between_the_outermost_cation_planes_A": 14.67, "barriers_at_the_bottom_and_top_eV": {"HSE06's edges on r²SCAN+rVV10's line-up": {"for_electrons": [3.01, 2.46], "for_holes": [3.1, 3.66]}, "r²SCAN+rVV10": {"for_electrons": [2.59, 2.04], "for_holes": [2.35, 2.91]}, "PBEsol": {"for_electrons": [2.31, 1.8], "for_holes": [2.05, 2.56]}, "LDA": {"for_electrons": [2.21, 1.7], "for_holes": [2.06, 2.57]}, "RPBE": {"for_electrons": [2.41, 1.89], "for_holes": [2.13, 2.65]}, "TASK": {"for_electrons": [3.19, 2.52], "for_holes": [2.62, 3.29]}, "PBEsol_on_a_finer_k-mesh": {"for_electrons": [2.32, 1.8], "for_holes": [2.05, 2.56]}}, "upward_field_in_the_film_MV_per_cm": {"r²SCAN+rVV10": -3.8, "PBEsol": -3.5, "LDA": -3.5, "RPBE": -3.5, "TASK": -4.6}, "r²SCAN+rVV10_in_the_middle": {"upward_polarisation_of_its_structure_at_no_field_uC_per_cm2": 26.8, "upward_displacement_field_uC_per_cm2": 25.1, "strain_across_the_film_percent": 0.0}, "r²SCAN+rVV10_cation_planes_from_the_bottom": {"height_A": [0.0, 2.93, 5.86, 8.8, 11.74, 14.67], "cations'_offset_above_their_layer's_anions_A": [0.13, 0.14, 0.15, 0.15, 0.15, 0.17], "that_offset_in_the_bulk_A": [0.17, 0.17, 0.17, 0.17, 0.17, 0.17], "states_at_the_Fermi_level_per_eV_and_cation": [0.015, 0.00089, 5.5e-05, 8.8e-05, 0.0016, 0.035], "cations'_mean_Bader_charge_e": [2.64, 2.67, 2.67, 2.67, 2.66, 2.62]}, "r²SCAN+rVV10_interfaces": {"bottom": {"outermost_cations_to_the_electrode's_first_plane_A": 3.67, "that_plane's_buckling_A": 1.26, "outermost_non-metals'_heights_beyond_those_cations_A": {"O": [0.64, 0.72, 0.91, 1.1]}, "contacts_from_the_film_to_the_electrode": [{"pair": "O–Au", "per_nm2": 4.5, "shortest_and_mean_A": [2.11, 2.16]}, {"pair": "Hf–Au", "per_nm2": 11.1, "shortest_and_mean_A": [3.37, 3.54]}], "Bader_charge_of_the_electrode's_nearer_half_e_per_nm2": 0.62, "outermost_non-metals'_mean_Bader_charges_e": {"O": -1.26}, "search": "PET-MAD relaxed 192 structures, and DFT tried 4. In J/m² over the chosen one they had 0.16, 0.00, 0.16, 0.13 in r²SCAN+rVV10, roughly, and -0.00, 0.00, 0.00, 0.01 on PET-MAD."}, "top": {"outermost_cations_to_the_electrode's_first_plane_A": 3.31, "that_plane's_buckling_A": 1.45, "outermost_non-metals'_heights_beyond_those_cations_A": {"O": [-0.03, 0.59, 0.81, 0.87]}, "contacts_from_the_film_to_the_electrode": [{"pair": "O–Au", "per_nm2": 2.2, "shortest_and_mean_A": [2.38, 2.38]}, {"pair": "Hf–Au", "per_nm2": 13.4, "shortest_and_mean_A": [3.04, 3.32]}], "Bader_charge_of_the_electrode's_nearer_half_e_per_nm2": -1.15, "outermost_non-metals'_mean_Bader_charges_e": {"O": -1.3}, "search": "PET-MAD relaxed 192 structures, and DFT tried 4. In J/m² over the chosen one they had 0.03, 0.08, 0.00, 0.06 in r²SCAN+rVV10, roughly, and -0.03, -0.00, 0.00, 0.02 on PET-MAD."}}, "r²SCAN+rVV10_structure": {"formula": "O48Hf24Au35", "cell_A": [[-3.471, 6.199, 0.0], [-7.237, 0.0, 0.0], [-1.688, -2.879, 32.786]], "only_these_atoms_are_printed": "those from 0.7 Å inside the outermost cations' planes to 3.7 Å outside", "atoms_x_y_z_A": "Au -3.31 0.68 -3.39; Au -5.29 2.51 -3.28; Au -7.42 4.23 -3.18; Au -7.89 1.42 -3.10; O -7.75 4.34 -1.10; O -1.03 1.37 -0.91; O -3.25 4.01 -0.72; O -5.43 1.00 -0.64; O -5.40 5.08 -0.16; Hf -3.42 6.00 -0.15; Hf -7.24 5.99 0.02; Hf -5.00 3.01 0.04; Hf -8.80 3.06 0.10; O -3.31 1.79 0.55; O -4.93 5.27 13.99; Hf -6.55 4.01 14.47; Hf -3.11 4.19 14.62; O -8.50 3.26 14.64; Hf -1.00 1.09 14.71; Hf -4.70 1.17 14.90; O -10.04 6.15 15.26; O -4.80 3.29 15.48; O -2.79 0.99 15.55; Au -7.08 2.69 17.40; Au -9.04 4.55 17.57; Au -4.41 3.75 17.78; Au -5.07 0.98 17.91; Au -2.36 1.83 17.95"}}, "notes_on_the_results": {"doubts": ["In this stack, the bottom electrode's planes 1, 2 and 3, counted from the film, rearranged, with atoms up to 0.6 Å (rms) from its crystal's sites.", "In this stack, the top electrode's planes 1, 2 and 3, counted from the film, rearranged, with atoms up to 0.6 Å (rms) from its crystal's sites."]}, "run_times": ["r²SCAN+rVV10 relaxation of the film's bulk crystal in VASP (12 atoms): 676 s on 32 vCPUs (AMD EPYC).", "r²SCAN+rVV10, PBEsol, LDA, RPBE, TASK band edges of the film's bulk crystal in VASP (12 atoms): 71 s on 32 vCPUs (AMD EPYC).", "HSE06 band edges of the film's bulk crystal in VASP (12 atoms): 1,942 s on 32 vCPUs (AMD EPYC).", "r²SCAN+rVV10 Berry phases and PBEsol optical permittivity of the film's bulk crystal in VASP (12 atoms): 841 s on 32 vCPUs (AMD EPYC).", "r²SCAN+rVV10 relaxation of an electrode's bulk crystal in VASP (4 atoms): 206 s on 16 vCPUs (AMD EPYC).", "search for an interface's structure with the learned potential PET-MAD, 2 runs (71 atoms): 293 to 430 s each on 32 vCPUs (AMD EPYC, Intel Xeon).", "first relaxation of a capacitor with the learned potential PET-MAD, 8 runs (83 to 107 atoms): 17 to 48 s each on 8 vCPUs (AMD EPYC, Intel Xeon).", "r²SCAN+rVV10 relaxation of a capacitor in VASP, with steps from PET-MAD, 8 runs (83 to 107 atoms): 1,986 to 16,570 s each on 32 vCPUs (AMD EPYC, Intel Xeon).", "r²SCAN+rVV10 single point of a capacitor in VASP, with Bader charges by critic2 (107 atoms): 1,317 s on 32 vCPUs (AMD EPYC).", "PBEsol, LDA, RPBE single points of a capacitor in VASP (107 atoms): 1,158 s on 32 vCPUs (AMD EPYC).", "PBEsol single point of a capacitor in VASP (107 atoms): 2,512 s on 32 vCPUs (AMD EPYC).", "r²SCAN+rVV10 single point of a capacitor with spin in VASP (107 atoms): 2,613 s on 32 vCPUs (Intel Xeon).", "TASK single point of a capacitor in VASP (107 atoms): 968 s on 32 vCPUs (AMD EPYC).", "r²SCAN+rVV10 band edges and Berry phase of a crystal that repeats the film's middle in VASP (12 atoms): 89 s on 32 vCPUs (Intel Xeon)."]}